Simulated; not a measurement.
{"what": "The passage of one Ca atom through monolayer 1T-SnS₂ with no defect.", "series": ["Metals through monolayer 1T-SnS₂ with no defect (the metal changes)", "Ca through openings in monolayer 1T-SnS₂ (the opening changes)", "Ca through sheets with no defect (the sheet changes)"], "method": "Plane-wave PAW DFT in our DFT code, with a smooth cutoff about 330 eV, Gaussian smearing of 0.01 eV, a dipole correction and a search for lower electronic states at each minimum and top. Structures, and every value that names no other method, are from r²SCAN+rVV10 on Γ alone, at its own lattice constant. The values of HSE06+rVV10, rev-vdW-DF2, RPBE are single points at those structures, and not their own minima or saddles. HSE06's rVV10 has our DFT code's own fitted damping. RPBE has no dispersion. Each value under energies includes the change that r²SCAN+rVV10 gave on a Γ-centred 3×3 k-mesh. The periodic cell is neutral, with one guest, and the sheet free-standing, with no substrate, metal film or field. Energies are static, with no zero-point or thermal terms, and with collinear spin and no spin–orbit coupling.", "search": "The learned potential PET-MAD-S 1.6 proposed the structures: it dropped the atom on up to ten spots of each face (or of one, where they're alike) and put it at 16 random places in the sheet, all within 2.4 Å of the cell's middle, and relaxed 14 ways through, of which 3 had their minima relaxed in DFT. The minima and tops given here were then relaxed in r²SCAN+rVV10, with every atom free and the cell fixed, the tops by a climbing elastic band. The atom was also dropped on any of the usual sites that those lacked in r²SCAN+rVV10 itself. The path is the lowest over all those hops, which may be joined through copies by symmetry. Hops that looked far lower than the highest weren't climbed. No path was tried on which the atom stays behind in place of one of the sheet's, so a lower route may exist.", "lab_check": "The barriers are unchecked, as we found no measured one for a metal's passage through a known opening. Against related measurements, mostly on supported sheets or bulk crystals, r²SCAN+rVV10 missed two of our marks. Taking a top under the free atom's energy plus 0.3 eV as passable, it gave 4 of 5 reported outcomes (3 of them inferred with DFT's help), but not the only one that was blocked, Au at bilayer silica. For K on graphene it gave a binding 46% (0.46 eV) stronger, and a height just over 7% lower, than those on graphite, against marks of 25% and 7%. It met our marks on 6 bond lengths in graphene's holes (1.2% off on average; 4 are EXAFS fits of N-doped carbon powders) and on adatoms' sites and magnetism (5 of 6 right, but not Co's site).", "known_errors": "The search can miss a lower path or minimum. A second one, with other random starts and twice the effort, moved 5 of 58 random cases' barriers by over 0.1 eV: one down by 0.4 eV (53%), and four up by 8 to 14%. Another learned potential led DFT to a barrier over 0.1 eV lower in 2 of 27 (by 4 to 5%), and to such a deeper minimum in 1 of 28 (by 7% of its binding). Cells about twice as large moved 10 barriers by 0.05 eV on average (1.5% of their mean, but 45% of the smallest), and their binding energies by up to 7%, though the cases that depend most on the k-mesh weren't among them. In 4 cases VASP, on the same structures, differed by up to 0.02 eV in the barrier (at most 8%) and up to 0.13 eV in the binding energy (29% of that one).", "definitions": "A minimum counts if the guest has pulled none of the sheet's atoms from its place, or else only where no other was found. A landing is the lowest such one that an atom dropped from that side relaxed into, which can lie within the sheet, or at which the proposed paths stopped at over 2.0 Å from the middle on that side, if the way from there has the same top. A barrier is the path's top over that landing, so it leaves out the energy to get away again afterwards. The binding energy is the free atom's and the empty sheet's, less that of the deepest minimum that counts, which needn't lie on the path. A height is over the sheet's middle plane, as that lies about the atom. The solid metal is fcc Ca. An atom is out of its place if it has lost over half of its bonds or, except at a landing, if the guest has taken its site. Such exchanges weren't searched for, and can lie much deeper.", "empty_sheet": {"cell": "Sn16S32", "unstrained_lattice_constant_A": 3.655, "faces_are_alike": true, "widest_straight_channel_radius_to_the_nuclei_A": 1.21, "cell_moment_muB": {"r²SCAN+rVV10": 0.0, "HSE06+rVV10": 0.0, "rev-vdW-DF2": 0.0, "RPBE": 0.0}, "highest_filled_and_lowest_empty_level_from_the_upper_vacuum_eV": {"r²SCAN+rVV10": [-7.16, -5.14], "HSE06+rVV10": [-7.49, -4.97]}}, "free_atom_moment_muB": {"r²SCAN+rVV10": 0.0, "HSE06+rVV10": 0.0, "rev-vdW-DF2": 0.0, "RPBE": 0.0}, "outcome": "A trap lies on the path, out of which the atom has to climb about 3.0 eV in r²SCAN+rVV10, more than the barrier from above.", "energies": {"barrier_from_above_eV": {"r²SCAN+rVV10": 2.12, "HSE06+rVV10": 2.12, "rev-vdW-DF2": 1.87, "RPBE": 1.53}, "binding_energy_eV": {"r²SCAN+rVV10": 4.11, "HSE06+rVV10": 3.8, "rev-vdW-DF2": 3.9, "RPBE": 3.29}, "top_over_the_free_atom_eV": {"r²SCAN+rVV10": -1.98, "HSE06+rVV10": -1.68, "rev-vdW-DF2": -2.04, "RPBE": -1.76}, "deepest_minimum_over_the_solid_metal_eV": {"r²SCAN+rVV10": -1.87}, "top_over_the_solid_metal_eV": {"r²SCAN+rVV10": 0.25}}, "agreement": {"barrier_from_above": "The 4 functionals span 0.59 eV (28% of r²SCAN+rVV10's value), and agree on the sign.", "binding_energy": "The 4 functionals span 0.82 eV (20% of r²SCAN+rVV10's value), and agree on the sign.", "top_over_the_free_atom": "The 4 functionals span 0.36 eV (18% of r²SCAN+rVV10's value), and agree on the sign."}, "landing_from_above": {"height_A": 2.88, "nearest_neighbours_A": {"S": [2.66, 2.66, 2.66], "Sn": [3.04]}, "guest_hirshfeld_moment_muB": 0.0, "guest_bader_charge_e": 1.5, "sheet_bonds_opened": ["S–Sn from 2.57 to 3.15 Å", "S–Sn from 2.57 to 3.15 Å", "S–Sn from 2.57 to 3.15 Å"], "largest_move_of_a_sheet_atom_A": 0.37, "cell_moment_muB": {"r²SCAN+rVV10": 0.0, "HSE06+rVV10": 0.0, "rev-vdW-DF2": 0.0, "RPBE": 0.0}, "highest_filled_and_lowest_empty_level_from_the_upper_vacuum_eV": {"r²SCAN+rVV10": [-5.11, -4.24], "HSE06+rVV10": [-5.27, -4.08]}}, "top_of_the_path": {"height_A": -2.69, "nearest_neighbours_A": {"S": [2.59, 2.61, 2.68]}, "guest_hirshfeld_moment_muB": 0.0, "guest_bader_charge_e": 1.54, "sheet_bonds_opened": ["S–Sn from 2.57 to 4.20 Å", "S–Sn from 2.57 to 4.71 Å", "S–Sn from 2.57 to 4.62 Å", "S–Sn from 2.57 to 3.95 Å", "S–Sn from 2.57 to 4.41 Å"], "largest_move_of_a_sheet_atom_A": 2.95, "cell_moment_muB": {"r²SCAN+rVV10": 0.0, "HSE06+rVV10": 0.0, "rev-vdW-DF2": 0.0, "RPBE": 0.0}, "highest_filled_and_lowest_empty_level_from_the_upper_vacuum_eV": {"r²SCAN+rVV10": [-6.42, -5.17], "HSE06+rVV10": [-6.87, -5.0]}, "energy_of_bending_the_sheet_alone_eV": 5.55}, "lower_minimum_with_an_atom_of_the_sheet_out_of_its_place": {"under_the_deepest_that_counts_eV": 0.88, "height_A": 0.46, "from_the_axis_A": 1.83, "nearest_neighbours_A": {"S": [2.68, 2.68, 2.68, 2.9, 2.91, 2.91]}, "sheet_bonds_opened": ["S–Sn from 2.57 to 5.15 Å", "S–Sn from 2.57 to 5.15 Å", "S–Sn from 2.57 to 5.15 Å"]}, "path": {"about": "From above to below, in r²SCAN+rVV10, without the finer mesh. Energies count from the landing from above, and the images' include the smearing's entropy.", "steps": [{"minimum_eV": 0.0, "height_A": 2.88, "nearest_neighbours_A": {"S": [2.66, 2.66, 2.66], "Sn": [3.04]}}, {"hop": "climbed", "top_eV": 1.09, "images_height_A": [2.88, 3.17, 2.8, 2.71, 2.51, 1.44, 0.46], "images_eV": [0.0, 0.34, 1.09, 0.57, 0.05, -0.17, -0.88], "images_cell_moment_muB": [0, 0, 0, 0, 0, 0, 0]}, {"minimum_eV": -0.88, "height_A": 0.46, "nearest_neighbours_A": {"S": [2.68, 2.68, 2.68, 2.9, 2.91, 2.91]}}, {"hop": "climbed", "top_eV": 2.08, "images_height_A": [0.46, 0.26, 0.11, -0.22, -0.86, -1.48, -2.69, -3.31, -3.19], "images_eV": [-0.88, -0.41, 0.48, 1.53, 1.78, 1.98, 2.08, 1.85, 1.57], "images_cell_moment_muB": [0, 0, 0, 0, 0, 0, 0, 0, 0]}, {"minimum_eV": 1.57, "height_A": -3.19, "nearest_neighbours_A": {"S": [2.6, 2.62, 2.64]}}, {"hop": "climbed", "top_eV": 1.96, "images_height_A": [-3.19, -3.16, -3.14, -3.15, -3.15, -3.15, -3.16, -3.1, -2.88], "images_eV": [1.57, 1.71, 1.96, 1.92, 1.75, 0.98, 0.54, 0.28, 0.0], "images_cell_moment_muB": [0, 0, 0, 0, 0, 0, 0, 0, 0]}, {"minimum_eV": 0.0, "height_A": -2.88, "nearest_neighbours_A": {"S": [2.66, 2.66, 2.66], "Sn": [3.04]}}], "higher_paths_tops_eV": [3.05]}, "structures": {"about": "Cartesian positions in Å, from r²SCAN+rVV10, of the guest and of 24 of the sheet's atoms about its way.", "cell": [[14.62, 0.0, 0.0], [-7.31, 12.662, 0.0], [0.0, 0.0, 17.0]], "empty": ["Sn -0.91 1.58 0.00", "S 0.91 0.53 1.46", "S -0.91 -0.53 -1.46", "S -0.91 3.69 1.46", "S -2.74 2.64 -1.46", "Sn 0.91 -1.58 0.00", "S 2.74 -2.64 1.46", "S 0.91 -3.69 -1.46", "Sn 2.74 1.58 0.00", "S 4.57 0.53 1.46", "S 2.74 -0.53 -1.46", "Sn 0.91 4.75 0.00", "S 2.74 3.69 1.46", "S 0.91 2.64 -1.46", "S -0.91 5.80 -1.46", "Sn 4.57 -1.58 0.00", "Sn 6.40 1.58 0.00", "S 6.40 -0.53 -1.46", "Sn 4.57 4.75 0.00", "S 4.57 2.64 -1.46", "S 2.74 5.80 -1.46", "S -2.74 0.53 1.46", "Sn -2.74 -1.58 0.00", "S -0.91 -2.64 1.46"], "landing_from_above": ["Ca -0.91 1.58 2.68", "Sn -0.91 1.58 -0.36", "S 1.20 0.36 1.62", "S -0.91 -0.68 -1.52", "S -0.91 4.03 1.62", "S -2.88 2.72 -1.52", "Sn 0.93 -1.62 0.02", "S 2.75 -2.66 1.46", "S 0.90 -3.69 -1.46", "Sn 2.78 1.59 0.02", "S 4.60 0.53 1.46", "S 2.73 -0.52 -1.44", "Sn 0.94 4.78 0.02", "S 2.74 3.69 1.48", "S 1.05 2.72 -1.52", "S -0.91 5.79 -1.44", "Sn 4.58 -1.59 -0.01", "Sn 6.40 1.58 -0.02", "S 6.40 -0.55 -1.48", "Sn 4.58 4.76 0.00", "S 4.56 2.65 -1.46", "S 2.75 5.79 -1.46", "S -3.03 0.36 1.62", "Sn -2.75 -1.62 0.02", "S -0.91 -2.64 1.48"], "top_of_the_path": ["Ca 2.50 1.46 -2.47", "Sn -1.32 1.60 -2.92", "S 0.90 0.83 0.55", "S -0.95 -0.80 -1.81", "S -0.85 3.69 1.27", "S -3.14 2.83 -1.68", "Sn 0.95 -1.57 -0.28", "S 2.70 -2.54 1.39", "S 0.90 -3.86 -1.46", "Sn 3.01 1.70 1.05", "S 4.77 0.30 1.87", "S 2.90 -1.04 -1.80", "Sn 0.74 4.75 -0.20", "S 2.73 3.89 1.92", "S 0.57 3.17 -2.32", "S -0.99 5.96 -1.52", "Sn 4.61 -1.69 -0.01", "Sn 6.53 1.52 0.35", "S 6.41 -0.46 -1.28", "Sn 4.58 4.84 0.43", "S 4.40 2.52 -0.91", "S 2.83 5.69 -1.24", "S -2.66 0.51 1.37", "Sn -2.70 -1.50 -0.02", "S -0.79 -2.50 1.39"]}, "run_times": ["relaxation with r²SCAN+rVV10 in our DFT code (3 atoms): 7 s on 8 vCPUs (AMD EPYC).", "starting structures, relaxed by the learned potential PET-MAD-S 1.6 (48 atoms): 23 s on 4 vCPUs (AMD EPYC).", "r²SCAN+rVV10 relaxations in our DFT code, with searches for lower electronic states, 10 runs (48 to 49 atoms): 19 to 130 s each on 16 vCPUs (AMD EPYC, AMD EPYC 9755, Intel Xeon).", "a search for resting places and paths, by the learned potential PET-MAD-S 1.6 (49 atoms): 1,163 s on 8 vCPUs (AMD EPYC).", "r²SCAN+rVV10 climbing elastic band in our DFT code, with a search for lower electronic states at its top, 6 runs (49 atoms): 131 to 536 s each on 16 vCPUs (AMD EPYC, Intel Xeon).", "single points in our DFT code, with searches for lower electronic states, by r²SCAN+rVV10, rev-vdW-DF2, RPBE, 4 runs (1 to 49 atoms): 56 to 221 s each on 16 vCPUs (AMD EPYC, Intel Xeon).", "HSE06+rVV10 single point in our DFT code, started from r²SCAN+rVV10's, with searches for lower electronic states, 2 runs (49 atoms): 20 s each on one H100.", "single points in our DFT code, with searches for lower electronic states, by r²SCAN+rVV10 (48 atoms): 109 s on 16 vCPUs (AMD EPYC).", "HSE06+rVV10 single point in our DFT code, started from r²SCAN+rVV10's, with searches for lower electronic states, 2 runs (1 to 48 atoms): 22 to 23 s each on one H200.", "r²SCAN+rVV10 relaxation of the solid metal in our DFT code (1 atoms): 32 s on 8 vCPUs (AMD EPYC)."]}